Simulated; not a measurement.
{"formula": "CsUZrTe5", "space_group": "Pmma", "property": "altermagnetism and spin splitting", "method": {"name": "r²SCAN+rVV10", "program": "dft", "known_error": "Its classing of a given order agreed with a second analysis for all 137 antiferromagnets in our tests, so it is as sure as the calculated order and structure."}, "notes": ["These values belong to the calculated collinear order, which may well not be the real one, and another order would have others.", "The values leave out spin–orbit coupling.", "The remaining notes are on the crystal's structure and ground state.", "A partly filled 5f shell has several states in r²SCAN, and a calculation can end in one that is up to 0.1 eV per atom above the lowest, with another gap and another ranking of the magnetic orders. In our tests, r²SCAN's volumes for metals with moments on uranium ran from 4% too small to 7% too large.", "The moments on uranium are the spins alone, without the orbital moment, which opposes the spin and is usually as large or larger. The real moments on uranium, and their order, may be quite different, and in many such metals they vanish.", "DFT can miss strong correlation in the 5f bands of uranium, so the real states at the Fermi level may be quite different.", "r²SCAN+rVV10 can give a metal moments that are too large, or that the real one lacks, and can choose the wrong order."], "caution": "The crystal's structure or ground state is in some doubt; see the notes after the results.", "structure": {"cell": {"a": 6.299, "b": 8.374, "c": 10.61}, "sites": [["Cs", "2e", 0.25, 0, 0.2127], ["U", "2f", 0.25, 0.5, 0.6621], ["Zr", "2b", 0, 0.5, 0], ["Te", "2f", 0.25, 0.5, 0.2284], ["Te", "4h", 0, 0.2468, 0.5], ["Te", "4k", 0.25, 0.2492, 0.8804]], "relaxed_in": "r²SCAN+rVV10", "starting_structure": "a measured one from the Crystallography Open Database"}, "values": {"is_altermagnet": false, "largest_spin_moment_within_a_sphere_μB": 2.32}, "ground_state": {"method": "r²SCAN+rVV10", "program": "dft", "energy_above_hull_meV_per_atom": 0, "magnetic_order": "antiferromagnetic", "kind_of_order_is_decided_in_this_method": false}, "notes_on_the_results": {"notes": ["In the calculated order, spins are parallel out to 7.83 Å, and opposed in all of the U–U pairs at 8.37 Å and in all at 9.58 Å. The real crystal's pattern can be another.", "It isn't an altermagnet, since a translation takes one spin's atoms to the other's, which makes the two spins' bands the same at every k-point. None of the orders that were searched is one.", "The remaining notes are on the crystal's structure and ground state.", "The magnetic order is undecided, since the lowest states are too close to rank with confidence."]}}